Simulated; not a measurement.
{"formula": "La4MgZn3", "space_group": "Pmmm", "property": "electron–phonon coupling and superconductivity", "method": {"name": "An attempt at harmonic phonons and their coupling to the electrons by linear response in r²SCAN, without spin–orbit coupling", "program": "dft", "known_error": "In our tests, several metals that have been made had an imaginary phonon in PBEsol, and of the 48 that didn't, three had one in r²SCAN."}, "values": {"electron_phonon_coupling_lambda": null, "superconducting_temperature_K": null}, "structure": {"cell": {"a": 3.807, "b": 5.379, "c": 10.752}, "sites": [["La", "1a", 0, 0, 0], ["La", "1c", 0, 0, 0.5], ["La", "2r", 0, 0.5, 0.262], ["Mg", "1f", 0.5, 0.5, 0], ["Zn", "1h", 0.5, 0.5, 0.5], ["Zn", "2s", 0.5, 0, 0.2423]], "relaxed_in": "r²SCAN", "starting_structure": "a calculated one from the Alexandria database"}, "ground_state": {"method": "r²SCAN", "program": "dft", "energy_above_hull_meV_per_atom": 16, "magnetic_order": "none"}, "notes_on_the_results": {"notes": ["No value is given. In r²SCAN it has an imaginary harmonic phonon, of 2.2i meV at q = (0.5, 0.5, 0) in the reciprocal axes of the cell that is given, but the energy's curvature along that mode is only −0.091 eV/Å². That is small enough to be an error of the meshes or the functional. In that phonon, Zn has 51% of the atoms' mean square displacement, La 27% and Mg 22%. That displacement is 39% along c, 34% along b and 27% along a. Of the mean square motion between Zn and its nearest neighbours (La), 6% is along the bonds and the rest across them. There were 2 runs, in which the phonons' mesh, the k-points and the Fermi surface's mesh stood for supercells of the following widths. At 13, 40 and 105 Å, a calculated phonon was imaginary, at 2.2i meV. At 13, 53 and 105 Å, the same happened."]}, "run_times": {"this_property": ["r²SCAN single point, 2 runs (8 atoms): 9 s (48 k-points) and 34 s (420 k-points) on 4 vCPUs (Intel Xeon).", "r²SCAN relaxation (8 atoms, 180 k-points, 2 steps): 9 s on 16 vCPUs (Intel Xeon).", "r²SCAN DFPT electron–phonon coupling with its ground state, Boltzmann resistivity and Eliashberg equations, completed despite an imaginary phonon, 2 runs (8 atoms, 8-point q-mesh, 4,096-point fine k- and q-mesh): 57 min (512 k-points) and 58 min (216 k-points) on 60 vCPUs (Intel Xeon).", "Together these used 115 vCPU-hours."]}}